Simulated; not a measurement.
{"formula": "MnAlW2O8", "space_group": "P-1", "property": "relaxed structure and formation energy", "method": {"name": "r²SCAN+U (U = 1.7 eV on Mn and 3 eV on W)", "program": "dft", "known_error": "On oxides and halides with a U in our tests, it missed measured formation enthalpies by 0.03 eV per atom and volumes by 1% on average. Its competing phases and elements may have used any of our builds. Put on one zero, their energies agreed within 0.13 meV per atom in nine of ten, but about one magnetic run in fifty ended in another state."}, "notes": ["A learned potential took the relaxation's first steps, and DFT finished it. No distortion of lower symmetry was looked for, except any that an order of spins or orbitals brings, so the crystal may be unstable against one.", "The values with spin–orbit coupling rest on a further run, with no atom moved and the spins started along c. All the others leave it out.", "The hull is built from a list of measured and predicted phases of these elements, in the same method. Most of those were relaxed by a learned potential and then loosely by DFT, which in a few left the potential's cell as it was.", "The energies of the metals with a U, and of O₂, F₂ and Cl₂, each have a shift that is fitted to measured formation enthalpies.", "A label such as W1 counts that element's sites, in the structure's order.", "The formation energy is relative to Mn's fitted energy, fcc Al, W's fitted energy and O₂'s fitted energy.", "Its gap is called direct or indirect in the zone of the magnetic cell, which is twice as large as the crystal's primitive cell and folds its bands.", "The formation energy isn't corrected for spin–orbit coupling.", "The gap in r²SCAN+U may be too narrow, but a U on Mo or W can also open a gap in a crystal that is really a metal.", "The magnetic orders were compared without spin–orbit coupling, which is strong on W, and can change which is lowest.", "r²SCAN+U can choose the wrong magnetic order, or give one to a crystal that really has none."], "caution": "Some of these results are doubtful; see the notes after them.", "structure": {"cell": {"a": 5.015, "b": 5.603, "c": 9.17, "alpha": 90.35, "beta": 88.59, "gamma": 88.92}, "sites": [["Mn", "2i", 0.2447, 0.1538, 0.2592], ["Al", "2i", 0.2533, 0.1626, 0.7402], ["W", "2i", 0.2444, 0.6766, -0.0028], ["W", "2i", 0.2449, 0.6621, 0.496], ["O", "2i", 0.0594, 0.3853, 0.1095], ["O", "2i", 0.0667, 0.8546, 0.1355], ["O", "2i", 0.0811, 0.3818, 0.6227], ["O", "2i", 0.1275, 0.8918, 0.6312], ["O", "2i", 0.3797, 0.8981, 0.8767], ["O", "2i", 0.4141, 0.3871, 0.3945], ["O", "2i", 0.4268, 0.3861, 0.8915], ["O", "2i", 0.4266, 0.8609, 0.3548]], "relaxed_in": "r²SCAN+U (U = 1.7 eV on Mn and 3 eV on W)", "before_relaxation": {"source": "a calculated one from the Materials Project", "space_group": "P-1", "cell": {"a": 5.128, "b": 5.701, "c": 9.304, "alpha": 89.47, "beta": 88.05, "gamma": 88.61}, "sites": [["Mn", "2i", 0.2501, 0.1537, 0.2577], ["Al", "2i", 0.2445, 0.1533, 0.7353], ["W", "2i", 0.2443, 0.6696, 0.0011], ["W", "2i", 0.2503, 0.662, 0.4973], ["O", "2i", 0.063, 0.3853, 0.1086], ["O", "2i", 0.0652, 0.8528, 0.138], ["O", "2i", 0.0782, 0.3815, 0.6183], ["O", "2i", 0.1218, 0.8934, 0.6306], ["O", "2i", 0.3727, 0.8961, 0.8762], ["O", "2i", 0.4162, 0.3885, 0.3921], ["O", "2i", 0.4295, 0.3874, 0.8919], ["O", "2i", 0.434, 0.8615, 0.3536]]}}, "values": {"formation_energy_eV_per_atom": -2.392, "energy_above_hull_meV_per_atom": 72, "band_gap_eV": 1.15, "gap_is_direct": false, "least_direct_gap_eV": 1.18, "density_g_per_cm3": 7.45, "volume_Å3_per_atom": 10.73, "magnetic_order": "antiferromagnetic", "kind_of_order_is_decided_in_this_method": true, "net_moment_μB_per_formula_unit": 0.0, "band_gap_with_spin_orbit_eV": 1.11, "dimensions_of_bonding": 3, "is_polar": false, "nearest_neighbours_Å": {"W–O": 1.8, "Al–O": 1.81, "Mn–O": 2.01}, "neighbours": {"Mn": "6 O at 2.01 to 2.25 Å [MnO₆ octahedron, uneven bonds, angles 77 to 102°]", "Al": "6 O at 1.81 to 2.08 Å [AlO₆ octahedron, uneven bonds, angles 82 to 101°]", "W1": "6 O at 1.80 to 2.15 Å [WO₆ octahedron, uneven bonds, angles 76 to 103°]", "W2": "6 O at 1.86 to 2.12 Å [WO₆ octahedron, uneven bonds, angles 77 to 102°]", "O1": "2 W at 1.87 and 2.15 Å and 1 Mn at 2.11 Å", "O2, O4 and O5": "1 W at 1.80 to 1.86 Å, 1 Al at 1.94 to 2.05 Å and 1 Mn at 2.12 to 2.25 Å", "O3": "1 Al at 1.85 Å and 2 W at 2.00 and 2.12 Å", "O6": "2 W at 1.96 and 2.02 Å and 1 Mn at 2.01 Å", "O7": "2 W at 1.99 and 2.08 Å and 1 Al at 2.08 Å", "O8": "1 Al at 1.81 Å, 1 W at 1.94 Å and 1 Mn at 2.07 Å"}, "shortest_distances_of_other_pairs_Å": {"Mn–Al": 3.05, "W–W": 3.08, "Mn–W": 3.43, "Al–W": 3.44}, "lowest_mixture_of_other_formulas": [{"formula": "AlWO4", "space_group": "C2/m", "share_of_atoms": 0.5, "formation_energy_eV_per_atom": -2.673, "structure_is_from": "the Materials Project"}, {"formula": "MnWO4", "space_group": "P2/c", "share_of_atoms": 0.5, "formation_energy_eV_per_atom": -2.255, "structure_is_from": "the Materials Project"}], "energy_above_that_mixture_meV_per_atom": 72}, "notes_on_the_results": {"notes": ["Through its 6 O, Mn shares edges with 2 Al, and corners with 8 W. Through its 6 O, Al shares edges with 2 Mn, and corners with 8 W. Through its 6 O, each W shares edges with 2 W, and corners with 4 Mn and 4 Al.", "No other structure of this formula was found to lie lower.", "Occupations of the d shells' natural orbitals, out of 1 for each spin, with U = 1.7 eV on Mn and 3 eV on W: Mn, majority 0.99 × 3, 0.96 × 2 and minority 0.11, 0.09, 0.04, 0.03 × 2; W1, majority 0.40, 0.39, 0.37, 0.34, 0.31 and minority 0.39, 0.38, 0.35, 0.32 × 2; W2, majority 0.97, 0.38, 0.34, 0.31, 0.29 and minority 0.36, 0.34, 0.27, 0.26, 0.20.", "The electrons with a U may settle in several states, and this is the lowest that a search found in this cell.", "A U works against bonds between atoms of Mo or W, and favours moments in their place. In our tests the U stretched the Mo–Mo pairs of four halides 0.6 to 0.7 Å beyond their measured lengths, which r²SCAN alone missed by 0.2 to 0.3. It stretched two other crystals' by 0.2, and left several as they were. In this crystal, atoms of Mo or W have moments, and their polyhedra share edges or faces. Not all such neighbours really bond. But if these do, their moments, their couplings and the gap may be false, and a form with shorter bonds may be more stable. An oxide may also seem much more stable than it is: of 36 with such moments, the U lowered the energy above the hull in 28, and by over 100 meV per atom in 11."]}, "run_times": {"relaxation_and_ground_state": ["The learned potential PET-OMat, first guess at the structure, which DFT may not use (24 atoms): 8 s on 4 vCPUs (Intel Xeon).", "r²SCAN+U single point, 38 runs (spin-polarised): from 11 s (24 atoms, 36 k-points) to 63 s (48 atoms, 80 k-points) on 16 vCPUs (AMD EPYC), summing to 20 min.", "r²SCAN+U search for the lowest filling of the orbitals (24 atoms, 12 k-points, spin-polarised, light settings): 2.2 min on 4 vCPUs (AMD EPYC).", "r²SCAN+U search for the lowest filling of the orbitals (48 atoms, 6 k-points, spin-polarised, light settings): 14 s on 16 vCPUs (AMD EPYC).", "r²SCAN+U relaxation, 3 runs (spin-polarised): from 50 s (24 atoms, 72 k-points, 11 steps) to 83 s (48 atoms, 24 k-points, 10 steps) on 16 vCPUs (AMD EPYC), summing to 3.1 min.", "r²SCAN+U single point with band energies, 4 runs (48 atoms, spin-polarised): from 36 s (12 k-points, bands at 16 k-points) to 1.7 min (80 k-points, bands at 76 k-points) on 16 vCPUs (AMD EPYC), summing to 4.7 min.", "r²SCAN+U+SOC single point with band energies (48 atoms, 12 k-points, bands at 16 k-points): 79 s on 16 vCPUs (AMD EPYC).", "Together these used 8.0 vCPU-hours."]}}